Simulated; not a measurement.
{"material": "TiNi on GaN(0001)", "family": "contacts to nitride semiconductors", "design": {"semiconductor": "GaN", "face": "(0001)", "contact": "TiNi"}, "name": "TiNi on GaN(0001)", "semiconductor": "GaN", "semiconductor_face": "(0001)", "contact": "TiNi", "contact_structure": "relaxed from COD 9010010", "contact_space_group": "P2_1/m", "spin": "none, so any magnetic order is left out", "terminating_element": null, "segregated_element": null, "method": "Periodic cells of alternating semiconductor and contact, each with two interfaces and its own orientation of the contact, which takes the strain. The learned potential PET-MAD chose each cell's endings and arrangement. Our DFT code then relaxed all but the semiconductor's middle in r²SCAN (PAW, 480 eV). A barrier joins r²SCAN's Fermi level to the bulk's HSE06 band edges through the electrostatic potential in that middle, with spin–orbit coupling in the valence edge. It is the named face's, and the interface energy is the mean of that face's and the opposite one's. The interface energy is against the bulk semiconductor and the strained contact, whose strain energy is the learned potential's, at the chemical potentials given, which are in the middle of any range that is left free, and against the pure element for any added atoms. That with no reservoir has each cell at the potentials that favour it least, of those that the two crystals allow. A relaxation has settled once its forces are under 0.12 eV/Å and the next step promises under 0.03 eV, or once they are under 0.35 eV/Å and two steps have gained under 0.03 eV.", "check_against_measurements": {"summary": "This method failed its comparison with measurements on such contacts. Against published electron barriers of 13 contacts on GaN and AlN, it was 1.16 eV off (root mean square), though studies of n-type and p-type layers differ by more than that among themselves. Within one study, the difference between two contacts was 1.00 eV off, which is worse than the 0.42 eV of predicting none. AlGaN₂, BN, most compounds and interface energies are unchecked. That comparison came before the search was made to favour stoichiometric faces, and a rerun of most of its cases was still worse than predicting none. The calculated gaps of GaN and AlN are 3.15 and 5.61 eV, against a measured 3.43 (Liu et al., MRS Proceedings) and 6.02 (Physical Review B 82, 075208, 2010). So these values are this method's, and aren't known to be a real contact's.", "properties": {}}, "notes": ["on this polar face the barrier is rough, as the potential's slope in the semiconductor's middle is followed in a straight line to the face", "every interface is clean and at 0 K; the search lets the outer 3 to 4 Å of each crystal mix, which for a reactive metal can take up most or all of the contact, as that may be only 11 Å thick", "the search is short and can miss the lowest arrangement, and the barriers have no image lowering or band bending", "the k-mesh is shifted to leave out the zone's centre, so states at a band's very edge aren't sampled; a negative barrier means that the Fermi level lies in the band, and its size is rough", "VASP supplied the band edges' small steps from the k-mesh to the true extrema, and the spin–orbit shift", "in choosing the cells, any more or less N than a stoichiometric face has was priced at whichever end of the semiconductor's range of chemical potentials favours it least", "the search could add or remove outer atoms, so the element that meets the contact needn't be the one that usually ends this face"], "caution": "Some of these results are doubtful; see the notes after them.", "electron_barrier_eV": 0.03, "hole_barrier_eV": 3.12, "hse06_band_gap_eV": 3.15, "interface_energy_J_per_m2": -0.76, "interface_energy_with_no_reservoir_J_per_m2": 0.34, "values_are": "means over the cells", "cells_without_a_result": 0, "barrier_standard_error_eV": 0.22, "barrier_standard_error_is": "from these cells' scatter", "chemical_potentials_against_the_elements_eV": {"Ga": -0.65, "N": -0.65, "Ti": -0.41, "Ni": -0.41}, "cells": [{"contact_face": "(011)", "contact_strains_percent": [2.5, -3.7], "area_angstrom2": 52.8, "formula": "Ga47N54Ni24Ti30", "electron_barrier_eV": 0.25, "hole_barrier_eV": 2.9, "interface_energy_J_per_m2": -0.83, "rough_electron_barrier_at_the_opposite_face_eV": 1.17, "k_mesh": [4, 4, 1], "largest_force_eV_per_angstrom": 0.07, "relaxation_settled": true, "thickest_mixed_layer_angstrom": 0.4, "contact_atoms": 54, "contact_atoms_over_3.6_angstrom_from_the_semiconductors": 30, "structure_from_the_learned_potential": {"lattice_angstrom": [[-6.377, 0.0, 0.0], [1.594, -8.284, 0.0], [-0.065, -3.031, 35.883]], "species": ["Ti", "Ti", "Ti", "Ni", "Ni", "Ni", "Ni", "Ni", "Ni", "Ti", "Ti", "N", "Ti", "Ti", "N", "Ti", "Ti", "N", "N", "N", "N", "Ga", "Ga", "Ga", "Ga", "Ga", "N", "N", "N", "N", "N", "N", "Ga", "Ga", "Ga", "Ga", "Ga", "Ga", "N", "N", "N", "N", "N", "N", "Ga", "Ga", "Ga", "Ga", "Ga", "Ga", "N", "N", "N", "N", "N", "N", "Ga", "Ga", "Ga", "Ga", "Ga", "Ga", "N", "N", "N", "N", "N", "N", "Ga", "Ga", "Ga", "Ga", "Ga", "Ga", "N", "N", "N", "N", "N", "N", "Ga", "Ga", "Ga", "Ga", "Ga", "Ga", "N", "N", "N", "N", "N", "N", "Ga", "Ga", "Ga", "Ga", "Ga", "Ga", "N", "Ga", "N", "N", "N", "Ga", "Ga", "Ga", "Ga", "N", "Ga", "N", "N", "N", "N", "Ti", "Ti", "N", "N", "N", "Ti", "Ti", "Ti", "Ti", "Ni", "Ni", "Ni", "Ni", "Ni", "Ni", "Ti", "Ti", "Ti", "Ti", "Ti", "Ti", "Ni", "Ni", "Ni", "Ni", "Ni", "Ni", "Ti", "Ti", "Ti", "Ti", "Ti", "Ti", "Ni", "Ni", "Ni", "Ni", "Ni", "Ni", "Ti", "Ti", "Ti"], "cartesian_positions_angstrom": [[-4.761, -1.242, -15.625], [-4.441, -3.995, -15.371], [-3.789, -6.719, -15.431], [0.544, -5.747, -14.319], [-0.318, -0.186, -14.303], [-0.098, -2.962, -14.196], [-3.088, -0.391, -14.116], [-2.794, -2.993, -13.992], [-1.853, -6.258, -13.971], [-4.793, -1.613, -12.556], [-4.736, -4.595, -12.402], [-0.015, -0.302, -12.414], [-1.578, -1.59, -12.319], [-0.001, -7.131, -12.164], [-3.161, -0.351, -12.222], [-1.537, -4.529, -12.306], [-3.174, -7.221, -11.972], [0.104, -5.036, -11.332], [-3.198, -5.134, -11.352], [-1.577, -2.85, -10.889], [-4.768, -2.553, -10.765], [-3.184, -3.519, -10.109], [-5.024, -6.895, -9.945], [0.027, -3.484, -10.082], [-1.345, -6.937, -9.921], [-4.758, -0.686, -9.893], [-3.186, -3.688, -8.194], [-4.792, -6.449, -8.099], [0.006, -3.679, -8.173], [-1.579, -6.454, -8.086], [-1.596, -0.892, -8.051], [-4.78, -0.928, -8.009], [-3.183, -5.525, -7.515], [-1.596, -2.706, -7.51], [-0.0, -5.502, -7.461], [-0.046, -0.033, -7.395], [-4.773, -2.783, -7.459], [-3.141, -0.036, -7.383], [-3.188, -5.517, -5.554], [-4.78, -2.77, -5.524], [0.002, -5.516, -5.523], [-1.593, -2.774, -5.54], [-3.192, 0.006, -5.461], [0.006, 0.006, -5.469], [-4.775, -6.434, -4.864], [-0.004, -3.678, -4.866], [-1.598, -6.433, -4.864], [-3.18, -3.685, -4.872], [-4.782, -0.924, -4.853], [-1.593, -0.932, -4.861], [-4.783, -6.443, -2.917], [0.0, -3.682, -2.917], [-1.594, -6.443, -2.917], [-3.188, -3.682, -2.917], [-4.783, -0.92, -2.917], [-1.594, -0.92, -2.917], [-3.188, -5.522, -2.277], [-4.783, -2.761, -2.277], [0.0, -5.522, -2.277], [-1.594, -2.761, -2.277], [-3.188, 0.0, -2.277], [0.0, 0.0, -2.277], [-3.188, -5.522, -0.32], [-4.783, -2.761, -0.32], [0.0, -5.522, -0.32], [-1.594, -2.761, -0.32], [-3.188, 0.0, -0.32], [0.0, 0.0, -0.32], [-4.783, -6.443, 0.32], [0.0, -3.682, 0.32], [-1.594, -6.443, 0.32], [-3.188, -3.682, 0.32], [-4.783, -0.92, 0.32], [-1.594, -0.92, 0.32], [-4.783, -6.443, 2.277], [0.0, -3.682, 2.277], [-1.594, -6.443, 2.277], [-3.188, -3.682, 2.277], [-4.783, -0.92, 2.277], [-1.594, -0.92, 2.277], [-3.188, -5.522, 2.917], [-4.783, -2.761, 2.917], [0.0, -5.522, 2.917], [-1.594, -2.761, 2.917], [-3.188, 0.0, 2.917], [0.0, 0.0, 2.917], [-3.192, -5.522, 4.887], [-4.779, -2.765, 4.887], [-0.005, -5.526, 4.89], [-1.597, -2.767, 4.882], [-3.19, 0.005, 4.884], [0.003, 0.003, 4.891], [-4.782, -6.434, 5.502], [0.0, -3.682, 5.493], [-1.603, -6.438, 5.508], [-3.186, -3.687, 5.504], [-4.777, -0.925, 5.491], [-1.598, -0.925, 5.476], [-1.602, -0.931, 7.437], [-4.78, -2.78, 8.078], [-1.616, -6.438, 7.494], [-3.18, -3.696, 7.489], [0.001, -3.68, 7.461], [-4.796, -8.29, 8.012], [-3.199, -5.517, 8.15], [-1.578, -8.286, 8.067], [-0.02, -5.51, 8.086], [-4.773, -0.931, 7.476], [-1.586, -2.759, 8.08], [-4.787, -6.428, 7.491], [-1.527, -8.3, 10.043], [-0.066, -5.487, 10.053], [-1.545, -2.755, 10.044], [-4.769, -0.88, 10.64], [-4.921, -6.505, 10.769], [-6.397, -0.023, 9.963], [-3.237, -5.486, 10.214], [-4.779, -2.789, 10.069], [-0.03, -3.658, 10.924], [-1.575, -6.465, 10.915], [-1.531, -0.899, 10.896], [-3.152, -3.539, 10.907], [-3.82, -7.841, 12.714], [-3.463, -5.444, 12.304], [-5.317, -1.995, 12.668], [-0.216, -7.596, 12.852], [-1.402, -2.366, 12.966], [-1.018, -4.903, 12.944], [-3.373, -1.1, 13.864], [-2.272, -6.632, 14.089], [-3.036, -3.878, 14.075], [1.071, -6.049, 14.111], [-0.222, -0.649, 14.398], [0.367, -3.418, 14.414], [-1.095, -5.0, 15.521], [-0.53, -7.704, 15.406], [-1.666, -2.301, 15.488], [-3.591, -5.443, 15.967], [-4.634, 0.091, 15.904], [-4.179, -2.565, 15.9], [-5.576, -4.431, 17.149], [-5.07, -7.175, 17.038], [-6.195, -1.653, 17.166], [-1.708, -6.508, 17.383], [-2.799, -0.93, 17.271], [-2.333, -3.738, 17.364], [-3.709, -5.602, 18.532], [-4.835, 0.045, 18.52], [-4.304, -2.614, 18.456], [0.157, -5.974, 19.046], [-0.976, -0.286, 18.991], [-0.321, -3.171, 19.038], [-1.78, -4.797, 20.136], [-1.46, -7.603, 20.28], [-2.326, -2.065, 19.978]]}, "structure_relaxed_in_r2scan": {"lattice_angstrom": [[-6.377, 0.0, 0.0], [1.594, -8.284, 0.0], [-0.028, -3.065, 35.861]], "species": ["Ti", "Ti", "Ti", "Ni", "Ni", "Ni", "Ni", "Ni", "Ni", "Ti", "Ti", "N", "Ti", "Ti", "N", "Ti", "Ti", "N", "N", "N", "N", "Ga", "Ga", "Ga", "Ga", "Ga", "N", "N", "N", "N", "N", "N", "Ga", "Ga", "Ga", "Ga", "Ga", "Ga", "N", "N", "N", "N", "N", "N", "Ga", "Ga", "Ga", "Ga", "Ga", "Ga", "N", "N", "N", "N", "N", "N", "Ga", "Ga", "Ga", "Ga", "Ga", "Ga", "N", "N", "N", "N", "N", "N", "Ga", "Ga", "Ga", "Ga", "Ga", "Ga", "N", "N", "N", "N", "N", "N", "Ga", "Ga", "Ga", "Ga", "Ga", "Ga", "N", "N", "N", "N", "N", "N", "Ga", "Ga", "Ga", "Ga", "Ga", "Ga", "N", "Ga", "N", "N", "N", "Ga", "Ga", "Ga", "Ga", "N", "Ga", "N", "N", "N", "N", "Ti", "Ti", "N", "N", "N", "Ti", "Ti", "Ti", "Ti", "Ni", "Ni", "Ni", "Ni", "Ni", "Ni", "Ti", "Ti", "Ti", "Ti", "Ti", "Ti", "Ni", "Ni", "Ni", "Ni", "Ni", "Ni", "Ti", "Ti", "Ti", "Ti", "Ti", "Ti", "Ni", "Ni", "Ni", "Ni", "Ni", "Ni", "Ti", "Ti", "Ti"], "cartesian_positions_angstrom": [[-4.777, -1.18, -15.617], [-4.437, -3.919, -15.344], [-3.81, -6.682, -15.392], [0.523, -5.694, -14.326], [-0.33, -0.203, -14.289], [-0.045, -2.94, -14.231], [-3.094, -0.446, -14.101], [-2.673, -3.191, -13.927], [-1.9, -6.234, -13.98], [-4.804, -1.664, -12.549], [-4.758, -4.655, -12.375], [-0.046, -0.362, -12.405], [-1.59, -1.663, -12.284], [0.025, -7.151, -12.204], [-3.137, -0.419, -12.227], [-1.553, -4.598, -12.208], [-3.171, -7.227, -11.98], [0.131, -5.109, -11.192], [-3.213, -5.214, -11.254], [-1.576, -2.899, -10.835], [-4.772, -2.566, -10.72], [-3.198, -3.556, -10.087], [-5.043, -6.817, -10.005], [0.034, -3.506, -10.042], [-1.325, -6.96, -9.957], [-4.75, -0.691, -9.934], [-3.19, -3.684, -8.155], [-4.792, -6.432, -8.124], [0.005, -3.672, -8.123], [-1.574, -6.448, -8.103], [-1.608, -0.892, -8.035], [-4.788, -0.918, -8.032], [-3.18, -5.527, -7.527], [-1.599, -2.701, -7.51], [0.0, -5.503, -7.468], [-0.052, -0.018, -7.433], [-4.776, -2.768, -7.46], [-3.152, -0.025, -7.402], [-3.188, -5.517, -5.547], [-4.78, -2.764, -5.509], [0.002, -5.516, -5.514], [-1.595, -2.77, -5.518], [-3.198, 0.011, -5.459], [0.005, 0.012, -5.477], [-4.776, -6.434, -4.877], [-0.005, -3.676, -4.877], [-1.599, -6.431, -4.876], [-3.181, -3.684, -4.882], [-4.787, -0.918, -4.866], [-1.594, -0.925, -4.88], [-4.783, -6.443, -2.917], [0.0, -3.682, -2.917], [-1.594, -6.443, -2.917], [-3.188, -3.682, -2.917], [-4.783, -0.92, -2.917], [-1.594, -0.92, -2.917], [-3.188, -5.522, -2.277], [-4.783, -2.761, -2.277], [0.0, -5.522, -2.277], [-1.594, -2.761, -2.277], [-3.188, 0.0, -2.277], [0.0, 0.0, -2.277], [-3.188, -5.522, -0.32], [-4.783, -2.761, -0.32], [0.0, -5.522, -0.32], [-1.594, -2.761, -0.32], [-3.188, 0.0, -0.32], [0.0, 0.0, -0.32], [-4.783, -6.443, 0.32], [0.0, -3.682, 0.32], [-1.594, -6.443, 0.32], [-3.188, -3.682, 0.32], [-4.783, -0.92, 0.32], [-1.594, -0.92, 0.32], [-4.783, -6.443, 2.277], [0.0, -3.682, 2.277], [-1.594, -6.443, 2.277], [-3.188, -3.682, 2.277], [-4.783, -0.92, 2.277], [-1.594, -0.92, 2.277], [-3.188, -5.522, 2.917], [-4.783, -2.761, 2.917], [0.0, -5.522, 2.917], [-1.594, -2.761, 2.917], [-3.188, 0.0, 2.917], [0.0, 0.0, 2.917], [-3.193, -5.522, 4.873], [-4.781, -2.766, 4.873], [-0.007, -5.525, 4.877], [-1.598, -2.766, 4.869], [-3.193, 0.004, 4.872], [-0.0, 0.003, 4.878], [-4.785, -6.434, 5.514], [-0.002, -3.681, 5.504], [-1.606, -6.44, 5.516], [-3.188, -3.688, 5.519], [-4.78, -0.927, 5.503], [-1.601, -0.926, 5.492], [-1.604, -0.934, 7.439], [-4.786, -2.783, 8.107], [-1.618, -6.442, 7.478], [-3.183, -3.694, 7.479], [-0.003, -3.682, 7.453], [-4.795, -8.294, 8.035], [-3.199, -5.518, 8.165], [-1.586, -8.288, 8.089], [-0.027, -5.512, 8.103], [-4.778, -0.935, 7.461], [-1.587, -2.765, 8.114], [-4.791, -6.43, 7.479], [-1.553, -8.293, 10.039], [-0.078, -5.485, 10.045], [-1.546, -2.759, 10.061], [-4.783, -0.871, 10.697], [-4.913, -6.476, 10.757], [-6.396, -0.017, 9.965], [-3.224, -5.492, 10.163], [-4.77, -2.787, 10.059], [-0.016, -3.661, 10.958], [-1.582, -6.455, 10.929], [-1.558, -0.865, 10.886], [-3.154, -3.544, 10.894], [-3.896, -7.793, 12.651], [-3.502, -5.405, 12.343], [-5.24, -1.954, 12.698], [-0.191, -7.652, 12.87], [-1.364, -2.282, 12.958], [-1.044, -4.9, 12.921], [-3.322, -1.072, 13.873], [-2.325, -6.67, 14.065], [-2.982, -3.842, 14.023], [0.985, -6.011, 14.028], [-0.156, -0.616, 14.416], [0.364, -3.399, 14.354], [-1.088, -5.002, 15.472], [-0.511, -7.678, 15.418], [-1.621, -2.272, 15.477], [-3.609, -5.418, 15.91], [-4.615, 0.074, 15.931], [-4.157, -2.568, 15.869], [-5.59, -4.409, 17.092], [-5.025, -7.136, 17.036], [-6.161, -1.631, 17.187], [-1.712, -6.494, 17.349], [-2.784, -0.941, 17.279], [-2.304, -3.742, 17.319], [-3.696, -5.524, 18.475], [-4.808, 0.07, 18.516], [-4.28, -2.633, 18.432], [0.182, -5.961, 18.991], [-0.935, -0.316, 18.981], [-0.341, -3.181, 19.018], [-1.788, -4.858, 20.158], [-1.391, -7.63, 20.226], [-2.317, -2.089, 20.028]]}}, {"contact_face": "(011)", "contact_strains_percent": [2.4, -3.6], "area_angstrom2": 52.8, "formula": "Ga48N55Ni26Ti33", "electron_barrier_eV": -0.18, "hole_barrier_eV": 3.34, "interface_energy_J_per_m2": -0.68, "rough_electron_barrier_at_the_opposite_face_eV": 1.21, "depth_of_the_deepest_atom_whose_bonding_differs_from_the_bulks_angstrom": 5.5, "k_mesh": [4, 4, 1], "largest_force_eV_per_angstrom": 0.092, "relaxation_settled": true, "thickest_mixed_layer_angstrom": 5.3, "contact_atoms": 59, "contact_atoms_over_3.6_angstrom_from_the_semiconductors": 22, "structure_from_the_learned_potential": {"lattice_angstrom": [[-3.188, -5.523, 0.0], [6.377, -5.523, 0.0], [3.611, -2.698, 38.54]], "species": ["N", "Ni", "Ni", "Ni", "Ni", "Ni", "Ni", "N", "Ti", "Ti", "Ti", "Ti", "N", "N", "N", "N", "Ti", "Ti", "Ga", "Ni", "Ni", "N", "Ti", "Ga", "Ga", "Ga", "Ga", "Ga", "N", "N", "N", "N", "N", "N", "Ga", "Ga", "Ga", "Ga", "Ga", "Ga", "N", "N", "N", "N", "N", "N", "Ga", "Ga", "Ga", "Ga", "Ga", "Ga", "N", "N", "N", "N", "N", "N", "Ga", "Ga", "Ga", "Ga", "Ga", "Ga", "N", "N", "N", "N", "N", "N", "Ga", "Ga", "Ga", "Ga", "Ga", "Ga", "N", "N", "N", "N", "N", "N", "Ga", "Ga", "Ga", "Ga", "Ga", "Ga", "N", "N", "N", "N", "N", "N", "Ga", "Ga", "Ga", "Ga", "Ga", "Ga", "Ga", "Ga", "Ga", "N", "N", "N", "N", "Ga", "Ga", "Ti", "Ga", "N", "N", "Ti", "N", "N", "N", "Ti", "N", "Ti", "N", "Ti", "Ti", "N", "Ti", "Ti", "Ni", "Ni", "Ni", "Ni", "Ni", "Ni", "Ti", "Ti", "Ti", "Ti", "Ti", "Ti", "Ni", "Ni", "Ni", "Ni", "Ni", "Ni", "Ti", "Ti", "Ti", "Ti", "Ti", "Ti", "Ni", "Ni", "Ni", "Ni", "Ni", "Ni", "Ti", "Ti", "Ti", "Ti", "Ti", "Ti"], "cartesian_positions_angstrom": [[2.142, -5.932, -15.533], [2.326, -10.198, -15.234], [-2.122, -6.228, -15.283], [3.955, -6.613, -15.03], [-0.507, -2.702, -14.922], [1.35, -4.257, -14.861], [-0.268, -7.886, -15.055], [1.514, -8.585, -14.405], [1.667, -6.564, -13.687], [3.526, -8.66, -13.546], [3.449, -4.322, -13.332], [-0.718, -5.02, -13.334], [3.593, -6.403, -13.094], [1.376, -4.715, -12.974], [-0.852, -3.014, -13.038], [-2.725, -5.12, -13.785], [1.037, -2.92, -12.328], [-0.788, -0.926, -12.891], [0.284, -7.481, -11.644], [3.008, -7.233, -11.446], [-1.523, -3.577, -11.332], [0.186, -1.313, -11.147], [-1.622, -6.033, -10.224], [3.084, -3.999, -10.111], [2.948, -9.151, -10.049], [4.715, -6.407, -10.078], [1.574, -6.287, -9.888], [0.294, -4.019, -9.966], [-1.588, -6.403, -8.227], [4.803, -6.453, -8.129], [3.152, -9.195, -8.089], [3.188, -3.702, -8.133], [0.03, -3.683, -8.056], [1.596, -6.456, -7.968], [4.784, -8.295, -7.494], [-0.001, 0.005, -7.474], [1.616, -2.733, -7.497], [1.568, -8.304, -7.426], [-0.004, -5.52, -7.411], [3.208, -5.529, -7.423], [1.589, -8.293, -5.488], [-0.008, -5.52, -5.485], [-1.596, -2.761, -5.532], [3.199, -5.522, -5.492], [1.604, -2.747, -5.538], [0.005, -0.005, -5.53], [3.184, -3.679, -4.857], [-1.597, -6.443, -4.859], [3.194, -9.206, -4.869], [1.596, -6.447, -4.862], [0.004, -3.668, -4.874], [4.791, -6.449, -4.865], [3.188, -3.682, -2.917], [-1.594, -6.443, -2.917], [3.188, -9.204, -2.917], [1.594, -6.443, -2.917], [0.0, -3.682, -2.917], [4.783, -6.443, -2.917], [1.594, -8.284, -2.277], [0.0, -5.522, -2.277], [-1.594, -2.761, -2.277], [3.188, -5.522, -2.277], [1.594, -2.761, -2.277], [0.0, 0.0, -2.277], [1.594, -8.284, -0.32], [0.0, -5.522, -0.32], [-1.594, -2.761, -0.32], [3.188, -5.522, -0.32], [1.594, -2.761, -0.32], [0.0, 0.0, -0.32], [3.188, -3.682, 0.32], [-1.594, -6.443, 0.32], [3.188, -9.204, 0.32], [1.594, -6.443, 0.32], [0.0, -3.682, 0.32], [4.783, -6.443, 0.32], [3.188, -3.682, 2.277], [-1.594, -6.443, 2.277], [3.188, -9.204, 2.277], [1.594, -6.443, 2.277], [0.0, -3.682, 2.277], [4.783, -6.443, 2.277], [1.594, -8.284, 2.917], [0.0, -5.522, 2.917], [-1.594, -2.761, 2.917], [3.188, -5.522, 2.917], [1.594, -2.761, 2.917], [0.0, 0.0, 2.917], [1.584, -8.342, 5.039], [-0.0, -5.514, 4.933], [-1.6, -2.734, 4.864], [3.182, -5.563, 4.821], [1.622, -2.752, 4.883], [-0.003, 0.044, 4.858], [3.12, -3.767, 5.588], [-1.626, -6.447, 5.553], [3.269, -9.208, 5.61], [1.596, -6.471, 5.21], [0.02, -3.624, 5.547], [4.804, -6.411, 5.728], [3.354, -4.967, 7.752], [-0.825, -2.952, 7.711], [-2.552, -5.827, 7.73], [3.76, -9.347, 7.758], [6.037, -7.061, 9.066], [4.424, -4.284, 9.234], [2.79, -6.617, 9.137], [2.806, -8.62, 9.253], [4.551, -6.136, 9.854], [1.038, -2.095, 10.314], [1.389, -5.942, 10.275], [-0.239, -7.072, 10.311], [1.534, -3.972, 10.375], [3.394, -3.443, 10.619], [3.083, -8.835, 11.305], [4.797, -6.068, 11.722], [-0.899, -4.608, 12.179], [5.063, -8.11, 12.294], [0.728, -1.817, 12.264], [6.597, -5.129, 12.336], [1.689, -6.11, 12.324], [-0.459, -6.597, 12.412], [1.153, -3.987, 12.52], [3.276, -3.396, 12.589], [2.02, -8.093, 12.755], [3.57, -5.459, 13.032], [-0.883, -4.679, 14.104], [1.277, -6.011, 14.26], [3.815, -8.376, 14.294], [0.869, -1.406, 14.258], [3.073, -2.987, 14.448], [5.26, -4.61, 14.616], [0.676, -3.523, 15.631], [5.069, -6.95, 15.646], [2.921, -5.181, 15.866], [4.044, -10.095, 16.064], [-0.306, -6.391, 15.933], [1.957, -8.056, 15.948], [5.017, -4.819, 17.159], [0.756, -1.358, 16.996], [2.859, -3.067, 17.033], [5.494, -8.696, 17.568], [1.179, -4.952, 17.627], [3.445, -6.834, 17.608], [3.25, -9.044, 18.826], [-1.052, -5.436, 18.786], [1.123, -7.215, 18.76], [5.565, -6.525, 18.966], [1.267, -2.838, 19.002], [3.368, -4.688, 18.982], [3.309, -6.894, 20.154], [5.392, -8.791, 20.088], [1.063, -5.074, 20.175], [3.794, -10.667, 20.752], [-0.49, -7.008, 20.71], [1.665, -8.761, 20.679], [4.754, -5.49, 21.718], [0.434, -1.923, 21.84], [2.616, -3.759, 21.636], [3.792, -8.511, 22.112], [-0.637, -5.022, 22.266], [1.718, -6.613, 22.062]]}, "structure_relaxed_in_r2scan": {"lattice_angstrom": [[-3.188, -5.523, 0.0], [6.377, -5.523, 0.0], [3.62, -2.751, 38.501]], "species": ["N", "Ni", "Ni", "Ni", "Ni", "Ni", "Ni", "N", "Ti", "Ti", "Ti", "Ti", "N", "N", "N", "N", "Ti", "Ti", "Ga", "Ni", "Ni", "N", "Ti", "Ga", "Ga", "Ga", "Ga", "Ga", "N", "N", "N", "N", "N", "N", "Ga", "Ga", "Ga", "Ga", "Ga", "Ga", "N", "N", "N", "N", "N", "N", "Ga", "Ga", "Ga", "Ga", "Ga", "Ga", "N", "N", "N", "N", "N", "N", "Ga", "Ga", "Ga", "Ga", "Ga", "Ga", "N", "N", "N", "N", "N", "N", "Ga", "Ga", "Ga", "Ga", "Ga", "Ga", "N", "N", "N", "N", "N", "N", "Ga", "Ga", "Ga", "Ga", "Ga", "Ga", "N", "N", "N", "N", "N", "N", "Ga", "Ga", "Ga", "Ga", "Ga", "Ga", "Ga", "Ga", "Ga", "N", "N", "N", "N", "Ga", "Ga", "Ti", "Ga", "N", "N", "Ti", "N", "N", "N", "Ti", "N", "Ti", "N", "Ti", "Ti", "N", "Ti", "Ti", "Ni", "Ni", "Ni", "Ni", "Ni", "Ni", "Ti", "Ti", "Ti", "Ti", "Ti", "Ti", "Ni", "Ni", "Ni", "Ni", "Ni", "Ni", "Ti", "Ti", "Ti", "Ti", "Ti", "Ti", "Ni", "Ni", "Ni", "Ni", "Ni", "Ni", "Ti", "Ti", "Ti", "Ti", "Ti", "Ti"], "cartesian_positions_angstrom": [[2.112, -5.937, -15.557], [2.312, -10.181, -15.197], [-2.142, -6.19, -15.334], [3.943, -6.588, -15.077], [-0.491, -2.694, -14.935], [1.374, -4.262, -14.889], [-0.281, -7.899, -15.07], [1.504, -8.574, -14.432], [1.634, -6.599, -13.678], [3.555, -8.616, -13.56], [3.437, -4.339, -13.352], [-0.697, -4.96, -13.367], [3.555, -6.464, -13.105], [1.375, -4.707, -13.002], [-0.863, -3.008, -13.024], [-2.676, -5.124, -13.83], [1.031, -2.89, -12.293], [-0.796, -0.904, -13.002], [0.304, -7.516, -11.586], [2.998, -7.271, -11.425], [-1.511, -3.65, -11.302], [0.17, -1.238, -11.236], [-1.627, -6.032, -10.251], [3.075, -3.977, -10.078], [2.891, -9.195, -10.07], [4.714, -6.279, -10.114], [1.58, -6.277, -9.886], [0.324, -4.075, -9.978], [-1.597, -6.404, -8.213], [4.794, -6.448, -8.133], [3.149, -9.201, -8.088], [3.178, -3.7, -8.09], [0.031, -3.681, -8.067], [1.599, -6.46, -7.957], [4.776, -8.295, -7.538], [-0.005, -0.001, -7.486], [1.605, -2.724, -7.499], [1.574, -8.306, -7.432], [-0.013, -5.525, -7.431], [3.207, -5.534, -7.42], [1.59, -8.295, -5.477], [-0.007, -5.522, -5.483], [-1.595, -2.763, -5.54], [3.2, -5.525, -5.476], [1.602, -2.748, -5.521], [0.005, -0.006, -5.519], [3.184, -3.68, -4.868], [-1.597, -6.443, -4.868], [3.197, -9.207, -4.884], [1.595, -6.449, -4.875], [-0.0, -3.669, -4.89], [4.792, -6.455, -4.878], [3.188, -3.682, -2.917], [-1.594, -6.443, -2.917], [3.188, -9.204, -2.917], [1.594, -6.443, -2.917], [0.0, -3.682, -2.917], [4.783, -6.443, -2.917], [1.594, -8.284, -2.277], [0.0, -5.522, -2.277], [-1.594, -2.761, -2.277], [3.188, -5.522, -2.277], [1.594, -2.761, -2.277], [0.0, 0.0, -2.277], [1.594, -8.284, -0.32], [0.0, -5.522, -0.32], [-1.594, -2.761, -0.32], [3.188, -5.522, -0.32], [1.594, -2.761, -0.32], [0.0, 0.0, -0.32], [3.188, -3.682, 0.32], [-1.594, -6.443, 0.32], [3.188, -9.204, 0.32], [1.594, -6.443, 0.32], [0.0, -3.682, 0.32], [4.783, -6.443, 0.32], [3.188, -3.682, 2.277], [-1.594, -6.443, 2.277], [3.188, -9.204, 2.277], [1.594, -6.443, 2.277], [0.0, -3.682, 2.277], [4.783, -6.443, 2.277], [1.594, -8.284, 2.917], [0.0, -5.522, 2.917], [-1.594, -2.761, 2.917], [3.188, -5.522, 2.917], [1.594, -2.761, 2.917], [0.0, 0.0, 2.917], [1.581, -8.339, 5.016], [-0.006, -5.496, 4.925], [-1.609, -2.742, 4.847], [3.175, -5.562, 4.809], [1.628, -2.744, 4.881], [-0.012, 0.036, 4.869], [3.114, -3.762, 5.622], [-1.616, -6.44, 5.585], [3.263, -9.206, 5.626], [1.581, -6.467, 5.214], [0.025, -3.614, 5.574], [4.779, -6.421, 5.668], [3.4, -5.062, 7.722], [-0.858, -2.803, 7.671], [-2.48, -5.769, 7.77], [3.778, -9.308, 7.74], [6.05, -6.96, 9.019], [4.398, -4.233, 9.178], [2.773, -6.555, 9.089], [2.779, -8.573, 9.249], [4.543, -6.067, 9.865], [0.979, -2.022, 10.36], [1.342, -5.869, 10.224], [-0.306, -6.962, 10.271], [1.454, -3.901, 10.329], [3.314, -3.356, 10.512], [3.237, -8.823, 11.212], [4.887, -6.053, 11.686], [-0.852, -4.582, 12.218], [5.089, -8.115, 12.238], [0.757, -1.803, 12.336], [6.68, -5.099, 12.314], [1.752, -6.108, 12.237], [-0.426, -6.578, 12.351], [1.176, -3.962, 12.479], [3.319, -3.385, 12.481], [2.055, -8.078, 12.604], [3.602, -5.394, 12.909], [-0.79, -4.668, 14.124], [1.324, -6.076, 14.194], [3.775, -8.426, 14.216], [0.923, -1.42, 14.267], [3.15, -2.994, 14.366], [5.227, -4.684, 14.571], [0.719, -3.55, 15.626], [5.105, -7.011, 15.544], [2.956, -5.233, 15.769], [4.077, -10.116, 15.966], [-0.265, -6.452, 15.865], [2.004, -8.108, 15.874], [5.066, -4.902, 17.102], [0.787, -1.339, 16.978], [2.917, -3.136, 16.99], [5.505, -8.709, 17.516], [1.238, -5.038, 17.577], [3.441, -6.866, 17.568], [3.287, -9.082, 18.78], [-0.981, -5.425, 18.751], [1.16, -7.268, 18.717], [5.564, -6.581, 18.934], [1.265, -2.906, 18.922], [3.406, -4.739, 18.919], [3.332, -6.945, 20.119], [5.424, -8.808, 20.024], [1.114, -5.138, 20.109], [3.8, -10.708, 20.68], [-0.488, -7.05, 20.649], [1.656, -8.817, 20.62], [4.771, -5.513, 21.698], [0.432, -1.972, 21.81], [2.619, -3.793, 21.597], [3.807, -8.555, 22.072], [-0.631, -5.072, 22.228], [1.722, -6.647, 22.023]]}}], "notes_on_the_results": {"notes": ["in cell 2 one or more of the contact's atoms have at least four N neighbours, as in their nitride, which the mixed layer's thickness can miss; the barrier is that of this reacted interface", "in cells 1 and 2 the two interfaces together hold much more N than the semiconductor's formula gives, as the search could add and remove atoms; a real contact with less N to draw on could have another barrier", "at electron barriers under 0.29 eV the Fermi level is inside r²SCAN's own conduction band, whose electrons may hold the barrier up", "in 1 of its 2 cells the two crystals have mixed, so the interface isn't abrupt: the barrier there is that of the mixed layer found, and not of the contact's own crystal and face, and the interface energy includes the heat of that reaction, as far as this thin cell and short search let it go", "the search could add or remove atoms at the chemical potentials given, as if from a reservoir, and the interface energy includes what that gained; had the two crystals been their only source, with pure elements left over, the same cells would give 0.34 J/m², or less if those elements reacted in turn"]}, "run_times": ["structure search with the learned potential PET-MAD, 7 runs (129 to 183 atoms): 492 to 1,066 s each on 16 vCPUs (AMD EPYC, Intel Xeon).", "r²SCAN relaxation in our DFT code, 2 runs (155 to 162 atoms): 261 to 406 s each on 16 vCPUs (AMD EPYC, Intel Xeon).", "r²SCAN single point in our DFT code (155 atoms): 1,176 s on 16 vCPUs (Intel Xeon).", "r²SCAN single point in our DFT code (162 atoms): 271 s on 16 vCPUs (AMD EPYC)."]}